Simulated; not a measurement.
{"formula": "Sc4InSe6", "space_group": "Cmcm", "property": "plasma frequency and Fermi velocity", "method": {"name": "r²SCAN", "program": "The DFT code and BoltzTraP2 26.3.1", "known_error": "In our tests on 28 metals, its plasma frequencies missed the measured ones by 13% in the median and were mostly too high, most of all in the magnets Fe and FeSn, at 1.7 and 2.6 times the measured."}, "notes": ["BoltzTraP2 interpolated the bands from 525 irreducible k-points. The sums over the Fermi surface are at 300 K, without spin–orbit coupling. The plasma frequency is Drude's, unscreened. All electrons are taken to have one mean free path λ, which isn't calculated. Correlations that make electrons heavier are left out."], "values": {"plasma_frequency_eV": 1.83, "rms_fermi_velocity_1e5_m_per_s": 3.35, "resistivity_times_mean_free_path_1e-16_ohm_m2": 52.6, "lowest_plasma_frequency_eV": 0.61, "highest_plasma_frequency_eV": 2.65, "resistivity_times_mean_free_path_along_best_axis_1e-16_ohm_m2": 25.8, "resistivity_times_mean_free_path_along_worst_axis_1e-16_ohm_m2": 346}, "structure": {"cell": {"a": 3.901, "b": 12.982, "c": 20.413}, "sites": [["Sc", "8f", 0, 0.0895, 0.1302], ["Sc", "8f", 0, 0.3656, 0.0409], ["In", "4c", 0, 0.8268, 0.25], ["Se", "4a", 0, 0, 0], ["Se", "4c", 0, 0.1553, 0.25], ["Se", "8f", 0, 0.273, 0.5816], ["Se", "8f", 0, 0.4572, 0.1544]], "relaxed_in": "r²SCAN", "starting_structure": "a calculated one from the Alexandria database"}, "ground_state": {"method": "r²SCAN", "program": "dft", "energy_above_hull_meV_per_atom": 114, "magnetic_order": "none"}, "notes_on_the_results": {"notes": ["The plasma frequency is 2.65 eV along a, 1.62 along b and 0.61 along c, with a root mean square of 1.83. On their own k-mesh, these sums have 0.27 states per eV and atom at the Fermi level.", "The resistivity times λ is 25.8 × 10⁻¹⁶ Ω m² along a, 65.5 along b and 346 along c, with a harmonic mean of 52.6."]}, "run_times": {"this_property": ["r²SCAN single point with band energies, 7 runs (22 atoms, 80 k-points): from 28 s (bands at 44 k-points) to 4.2 min (bands at 320 k-points) on 16 vCPUs, summing to 13 min.", "BoltzTraP2, band interpolation and Boltzmann transport, 4 runs (22 atoms, 8 bands): from 2 s (96 irreducible k-points) to 5 s (525 irreducible k-points) on 4 vCPUs (AMD EPYC), summing to 13 s.", "Together these used 3.5 vCPU-hours."]}}